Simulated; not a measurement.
{"formula": "CaMgSn2Se4", "space_group": "P2/m", "property": "refractive index and optical absorption", "method": {"name": "r²SCAN+rVV10 by independent particles, moved to HSE06's gap, without excitons, local fields, phonons or spin–orbit coupling", "program": "dft", "known_error": "In our tests on 54 crystals with direct gaps over 1.2 eV, it missed the refractive index measured below the gap by 3% on average, while Abbe numbers were about a quarter too high, and absorption near the edge was often only half the measured."}, "notes": ["Coordinates of k are in the reciprocal axes of the conventional cell."], "caution": "Some of these results are doubtful; see the notes after them.", "values": {"refractive_index_at_long_wavelengths": 3.19, "electronic_permittivity": 10.2, "refractive_index_at_589_nm": 3.7, "refractive_index_at_589_nm_by_polarisation": {"at 11° from c": 3.65, "along b": 3.66, "at 30° from a": 3.79}, "birefringence_at_long_wavelengths": 0.084, "birefringence_at_589_nm": 0.136, "abbe_number": null, "onset_of_direct_absorption_at_1_per_μm_eV": 1.68, "onset_above_band_gap_eV": 0.89, "onset_of_direct_absorption_at_10_per_μm_eV": 2.59, "direct_absorption_at_589_nm_per_μm": 4.1, "efficiency_of_an_ideal_solar_cell_0.5_μm_thick_by_direct_absorption_percent": 15.0}, "structure": {"cell": {"a": 7.178, "b": 4.136, "c": 7.248, "beta": 109.24}, "sites": [["Ca", "1a", 0, 0, 0], ["Mg", "1e", 0.5, 0.5, 0], ["Sn", "1f", 0, 0.5, 0.5], ["Sn", "1g", 0.5, 0, 0.5], ["Se", "2m", 0.2669, 0, 0.7709], ["Se", "2n", 0.2547, 0.5, 0.2354]], "relaxed_in": "r²SCAN+rVV10", "starting_structure": "a calculated one from the Alexandria database"}, "ground_state": {"method": "r²SCAN+rVV10", "program": "dft", "energy_above_hull_meV_per_atom": 94, "magnetic_order": "none"}, "notes_on_the_results": {"notes": ["Every transition is moved up by 0.18 eV, which makes the least direct gap 0.85 eV, as in HSE06. The band gap in HSE06 is 0.79 eV, and without phonons nothing is absorbed between the two.", "The transition across r²SCAN+rVV10's least direct gap, at the zone-boundary point k = (0, 0, 0.5), is weak: its Kane energy 2|p|²/m is 0.64 eV, as a mean over polarisations. The first transition at that point whose mean Kane energy is 1 eV or more lies 1.42 eV higher.", "Direct absorption that is under 1 per μm, but can still matter in a thick piece, begins at the least direct gap of 0.85 eV.", "Some polarisation reaches 1 per μm at 1.21 eV, and at 1.74 eV all of them do, a spread of 0.54 eV. The first polarisation lies perpendicular to the ab plane and the last nearly perpendicular to the bc plane, 61° apart.", "Up to 8 eV, the mean ε₂, smoothed by 0.1 eV, has a peak of 20 at 3.9 eV.", "Light of 589 nm lies above the direct gap, so the index there is the real part of a complex one, which we haven't tested and which can change fast with the wavelength. The mean index rises by 0.4869 from 656 to 486 nm, for an Abbe number of 5.6, which doesn't count, since the crystal absorbs at or near those wavelengths.", "Sunlight (AM1.5G) offers 55.3 mA/cm² above the band gap of 0.79 eV, of which a film 500 nm thick on a mirror, with no reflection at its front, absorbs 33.1 by direct transitions. With only the radiative loss of a perfect absorber with that gap, a film's efficiency would be 15.0%.", "The onsets share the error of HSE06's gap. In our tests on 27 semiconductors to which it gave under 1 eV, HSE06 missed the measured gap by 0.2 eV on average.", "The remaining notes are on the crystal's structure and ground state.", "At its size, the gap in r²SCAN+rVV10 is typically 20 to 40% too narrow, by our tests, and can be under half the real one."]}, "run_times": {"this_property": ["HSE06 single point with band energies (8 atoms, 80 k-points, bands at 3 k-points): 23 s on 16 vCPUs (AMD EPYC).", "r²SCAN+rVV10 single point with independent-particle optics (8 atoms, 144 k-points, 72-point k-mesh for the optics, 99 bands, k·p interpolation between the k-points): 50 s on 4 vCPUs (AMD EPYC).", "r²SCAN+rVV10 single point with independent-particle optics (8 atoms, 144 k-points, 1 k-point for the optics, 18 empty bands): 28 s on 4 vCPUs (AMD EPYC).", "Together these used 11 vCPU-minutes."]}}